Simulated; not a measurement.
{"formula": "Li2EuGeSe4", "space_group": "I-42m", "property": "relaxed structure and formation energy", "method": {"name": "r²SCAN", "program": "dft", "known_error": "On compounds other than oxides and halides in our tests, it missed measured formation enthalpies by 0.06 eV per atom and volumes by 1.6% on average. Its competing phases and elements may have used any of our builds. Put on one zero, their energies agreed within 0.13 meV per atom in nine of ten, but about one magnetic run in fifty ended in another state."}, "notes": ["A learned potential took the relaxation's first steps, and DFT finished it. No distortion of lower symmetry was looked for, except any that an order of spins or orbitals brings, so the crystal may be unstable against one.", "The hull is built from a list of measured and predicted phases of these elements, in the same method. Most of those were relaxed by a learned potential and then loosely by DFT, which in a few left the potential's cell as it was.", "Our list of phases has no other structure of this formula, so none was compared.", "r²SCAN can make the volume of a compound of divalent Eu 5% too small.", "Its gap is called direct or indirect in the zone of the magnetic cell, which is twice as large as the crystal's primitive cell and folds its bands. r²SCAN puts europium's filled 4f states too high, so the real gap may be much wider than r²SCAN's.", "r²SCAN can choose the wrong magnetic order, or give one to a crystal that really has none."], "values": {"formation_energy_eV_per_atom": -1.283, "energy_above_hull_meV_per_atom": 0, "cohesive_energy_eV_per_atom": 3.7, "band_gap_eV": 0.17, "gap_is_direct": false, "least_direct_gap_eV": 0.21, "density_g_per_cm3": 4.85, "volume_Å3_per_atom": 23.73, "magnetic_order": "antiferromagnetic", "kind_of_order_is_decided_in_this_method": true, "net_moment_μB_per_formula_unit": 0.0, "dimensions_of_bonding": 3, "is_polar": false, "nearest_neighbours_Å": {"Ge–Se": 2.36, "Li–Se": 2.57, "Eu–Se": 3.23}, "neighbours": {"Li": "4 Se at 2.57 Å [LiSe₄, with angles of 94 and 151°]", "Eu": "8 Se (4 at 3.23 and 4 at 3.28 Å) [EuSe₈ triangular dodecahedron]", "Ge": "4 Se at 2.36 Å [GeSe₄ tetrahedron]", "Se": "1 Ge at 2.36 Å, 2 Li at 2.57 Å and 2 Eu at 3.23 and 3.28 Å"}, "shortest_distances_of_other_pairs_Å": {"Li–Eu": 3.98, "Li–Ge": 3.98, "Li–Li": 3.99, "Eu–Ge": 3.99}, "lowest_mixture_of_other_formulas": [{"formula": "Li4GeSe4", "space_group": "P4_2/nmc", "share_of_atoms": 0.422, "formation_energy_eV_per_atom": -1.101, "structure_is_by_analogy": true}, {"formula": "LiEu4Se5", "space_group": "I4/m", "share_of_atoms": 0.312, "formation_energy_eV_per_atom": -2.144, "structure_is_by_analogy": true}, {"formula": "GeSe2", "space_group": "P2_1/c", "share_of_atoms": 0.141, "formation_energy_eV_per_atom": -0.317, "structure_is_from": "the Materials Project"}, {"formula": "LiGeSe2", "space_group": "P-1", "share_of_atoms": 0.125, "formation_energy_eV_per_atom": -0.742}], "energy_above_that_mixture_meV_per_atom": -11}, "structure": {"cell": {"a": 6.899, "c": 7.979}, "sites": [["Li", "4d", 0, 0.5, 0.25], ["Eu", "2a", 0, 0, 0], ["Ge", "2b", 0, 0, 0.5], ["Se", "8i", 0.199, 0.199, 0.3319]], "relaxed_in": "r²SCAN", "before_relaxation": {"source": "a calculated one, made by putting other elements into a structure from the Materials Project or the Crystallography Open Database and relaxing it with the learned potential PET-OMat", "space_group": "I-42m", "cell": {"a": 6.916, "c": 8.089}, "sites": [["Li", "4d", 0, 0.5, 0.25], ["Eu", "2a", 0, 0, 0], ["Ge", "2b", 0, 0, 0.5], ["Se", "8i", 0.2, 0.2, 0.3301]]}}, "notes_on_the_results": {"notes": ["Through its 4 Se, Li shares edges with 4 Eu, and corners with 4 Li (Li–Se–Li 143°) and 4 Ge. Through its 8 Se, Eu shares edges with 8 Li and 2 Ge, and corners with 8 Eu and 4 Ge. Through its 4 Se, Ge shares edges with 2 Eu, and corners with 8 Li and 4 Eu.", "The formation energy is relative to bcc Li, distorted bcc Eu (antiferromagnetic in r²SCAN), diamond Ge and trigonal Se.", "The relaxed crystal is itself among the listed phases, one from OQMD."]}, "run_times": {"relaxation_and_ground_state": ["r²SCAN single point, 9 runs (spin-polarised): from 12 s (8 atoms, 5×5×5 k-mesh, light settings) to 47 s (16 atoms, 96 k-points) on 4 vCPUs (Intel Xeon), summing to 3.7 min.", "r²SCAN single point (16 atoms, 64 k-points, spin-polarised, light settings): 25 s on 16 vCPUs (Intel Xeon).", "r²SCAN relaxation (8 atoms, 5×5×5 k-mesh, spin-polarised, 5 steps): 12 s on 16 vCPUs (Intel Xeon).", "r²SCAN single point with band energies, 2 runs (16 atoms, 96 k-points, spin-polarised): 18 s (bands at 7 k-points) and 24 s (bands at 43 k-points) on 16 vCPUs (AMD EPYC).", "Together these used 36 vCPU-minutes."]}}